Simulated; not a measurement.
{"material": "amorphous SiO₂/largely crystalline HfO₂ with an oxide layer of 75% Ga and 25% Al", "family": "dipole layers between amorphous silica and largely crystalline hafnia", "design": {"dopant": "Al", "codopant": "Ga", "share": 75}, "added_cations_1e14_per_cm2": {"Al": 1.81, "Ga": 5.44}, "method": "Learned potentials made this structure. NEP89 quenched the two films, and PET-MAD relaxed them, and then, with every mass set to 25 u, melted the middle of the stack at 5000 K, held it at 3200 K for 4.5 ps, cooled it to 1400 K in 9 ps and then to 100 K, and relaxed it. r²SCAN at 500 eV (PAW, Γ point, dipole correction) then relaxed it for up to 12 steps, towards 0.12 eV/Å. Atoms tagged 0 stayed where the potentials put them, and those tagged 2 moved as one body. The undoped stacks' and crystalline oxides' values were calculated beforehand in the DFT code, with the same PAW files. A threshold shift is the vacuum step of a blank, which is the same stack with a layer of HfO₂, less this stack's.", "check_against_measurements": "This method missed its check: for six elements, differences between mean shifts were 0.32 V off, where 0.25 was allowed and predicting no change gives 0.44. That supports a large change's direction, and not its size. The other quantities are unchecked. Measured with Al alone, in other stacks: +40 mV for each 10¹⁴/cm² (Suarez-Segovia et al., IEEE Electron Device Letters), and +0.12 V for 0.56 nm of its oxide (Zheng et al., IEEE Transactions on Electron Devices, 2022). No measured shift was compared for Ga.", "limits": "There is no silicon channel, gate metal or fixed charge, and the layer was put at the interface by hand. The potentials have no explicit long-range electrostatics. PET-MAD's energies favour large dipoles more than r²SCAN's do, so it probably exaggerates differences between layers. The slab's free faces can set its gap. The melt's height is fixed by an assumed volume for each oxide, which the added thickness mostly repeats.", "note": "This is one small glass. Its step scatters from glass to glass by 0.6 to 1.2 V, depending on the layer, so only the mean of many is a prediction. A state's shares are as the DFT code divides it among the atoms, and another division would give other shares.", "zero_of_the_shifts": "The blank only adds HfO₂ to HfO₂, which should shift nothing, yet its vacuum step lies 0.26 ± 0.05 V from that of the stack with no layer, for an unknown cause. So the zero of these shifts is unsure by about that much, and those from the blank were mostly more negative than the measured ones.", "threshold_shift_of_all_cells_V": {"mean": 0.098, "standard_error": 0.073, "cells": 128, "mean_from_the_stack_with_no_layer": 0.363}, "r2SCAN": {"vacuum_step_hafnia_less_silica_eV": -1.522, "slab_gap_eV": 3.932, "highest_filled_state_shares": {"O": 0.94, "Si": 0.0, "Hf": 0.03, "Ga": 0.02, "Al": 0.01}, "lowest_empty_state_shares": {"O": 0.43, "Si": 0.0, "Hf": 0.57, "Ga": 0.0, "Al": 0.0}, "threshold_shift_V": 0.554, "largest_force_left_eV_per_angstrom": 1.739, "dopants": {"Al": {"effective_coordination_number": 3.97, "oxygen_bond_angstrom": 1.754, "share_of_its_oxygens_on_Si": 0.38, "share_of_its_oxygens_on_Hf": 0.88}, "Ga": {"effective_coordination_number": 3.94, "oxygen_bond_angstrom": 1.852, "share_of_its_oxygens_on_Si": 0.35, "share_of_its_oxygens_on_Hf": 0.74}}, "Si_O_Si_bridges": 42, "oxygens_on_one_Si": 12, "O_O_bonds": 0}, "structure_from_the_learned_potentials": {"cell_angstrom": [10.5, 10.5, 29.0], "elements": "O O O Si O O Si O O Si Si Si O O Si Si O Si O Si O Si Si Si O O Si O Si O O O Si Si O O Si O O Si O O Si O O O O O O O O O O Si O Si Si O O Si O O O O O O O O Si O O O O Hf Hf O O O O O O O O Hf Hf O O Hf O O O Hf O O O O Hf Hf O O O O Hf O Hf O O O Hf O Hf Hf O O O O O Hf Hf Hf O O O Hf Hf O O Hf O Hf O O O Hf O Hf O O O O Hf O Hf O Ga O O O Ga Ga O O O Ga Ga O O O Al O Al O Ga O", "tags": "01101111001111000100001000001101110101111011110100001100111001111000101021211221222121121211111111222211122221221211122112212211122222112112221111111111111111111111", "positions_angstrom": [[9.99, 1.163, 5.64], [6.388, 1.335, 10.994], [9.471, 7.176, 14.568], [6.334, 0.602, 7.43], [9.917, 8.068, 9.614], [6.929, 5.997, 15.236], [6.7, 4.42, 15.074], [9.752, 9.433, 13.278], [8.33, 4.993, 8.133], [7.31, 4.896, 9.397], [10.408, 1.89, 9.624], [4.277, 8.681, 10.056], [8.03, 9.844, 11.261], [0.039, 3.126, 10.659], [10.016, 8.405, 8.021], [2.273, 7.023, 7.25], [2.165, 5.665, 6.352], [8.927, 6.959, 10.356], [5.89, 4.426, 8.717], [10.462, 2.546, 6.43], [2.137, 4.033, 8.422], [7.879, 7.685, 6.207], [4.362, 5.911, 11.62], [8.198, 4.75, 6.516], [9.816, 9.944, 7.52], [5.176, 10.099, 6.878], [4.969, 8.501, 7.1], [7.59, 0.715, 6.412], [6.5, 4.16, 12.171], [7.439, 6.493, 9.844], [8.616, 7.689, 7.645], [5.159, 3.247, 12.306], [0.164, 4.617, 11.26], [8.39, 8.888, 12.506], [2.608, 6.528, 8.776], [7.399, 4.008, 10.796], [9.007, 10.452, 6.195], [3.46, 5.563, 12.887], [4.038, 5.059, 10.281], [7.58, 0.515, 10.243], [3.593, 1.107, 11.146], [3.49, 7.952, 6.656], [10.144, 8.694, 14.67], [8.804, 7.462, 11.873], [8.912, 1.341, 9.893], [5.173, 0.343, 13.254], [8.546, 9.016, 5.444], [7.337, 3.996, 13.611], [6.987, 0.029, 8.795], [0.841, 7.789, 7.3], [8.214, 6.169, 5.673], [1.482, 3.083, 6.069], [3.88, 7.497, 11.243], [5.078, 0.609, 11.668], [6.249, 7.796, 6.362], [5.566, 3.624, 7.318], [2.593, 5.119, 9.558], [5.917, 5.716, 12.031], [1.086, 0.844, 10.071], [2.477, 4.132, 6.837], [10.492, 2.224, 8.012], [5.108, 4.068, 14.917], [5.216, 9.594, 10.978], [2.932, 9.498, 9.677], [0.872, 8.922, 15.72], [5.664, 2.043, 7.63], [4.088, 3.887, 6.69], [4.992, 8.235, 8.689], [2.341, 0.094, 10.771], [6.736, 4.058, 6.269], [9.69, 5.545, 10.378], [9.41, 3.754, 6.086], [3.578, 0.497, 21.543], [1.529, 0.592, 19.14], [2.166, 5.754, 22.028], [2.468, 3.21, 14.322], [7.026, 7.677, 17.867], [8.786, 2.255, 23.507], [8.788, 9.251, 23.508], [8.839, 3.771, 18.274], [1.051, 0.504, 21.742], [6.302, 4.005, 21.743], [0.729, 9.255, 23.554], [6.797, 3.972, 18.846], [10.082, 0.503, 23.135], [3.294, 5.648, 16.006], [10.49, 4.862, 12.834], [2.167, 9.254, 22.028], [8.758, 0.772, 17.373], [8.787, 5.755, 23.51], [6.721, 3.893, 16.682], [10.154, 4.0, 19.725], [5.044, 2.771, 19.51], [6.147, 9.023, 15.846], [9.711, 9.257, 18.686], [1.448, 7.342, 13.805], [8.606, 7.441, 19.263], [8.344, 0.443, 19.32], [8.83, 7.498, 21.55], [3.537, 9.251, 23.501], [8.83, 0.499, 21.551], [0.728, 2.255, 23.555], [7.779, 7.611, 15.898], [7.449, 5.631, 19.842], [1.77, 3.824, 16.01], [6.303, 0.506, 21.742], [3.577, 4.001, 21.544], [1.049, 4.004, 21.74], [4.83, 7.504, 23.129], [1.076, 4.306, 18.25], [7.418, 9.255, 22.035], [2.165, 2.255, 22.027], [6.334, 0.34, 18.48], [5.976, 2.254, 23.556], [3.89, 8.133, 17.306], [10.215, 1.828, 19.384], [2.235, 2.369, 19.965], [4.83, 0.503, 23.128], [10.082, 4.003, 23.134], [2.53, 7.447, 15.87], [9.187, 6.836, 17.322], [1.052, 7.503, 21.741], [6.303, 7.505, 21.744], [3.35, 3.978, 19.256], [4.83, 4.003, 23.128], [5.977, 5.753, 23.556], [0.811, 5.663, 15.725], [5.639, 9.041, 17.807], [3.41, 0.559, 18.464], [7.417, 2.255, 22.034], [3.535, 2.252, 23.498], [3.537, 5.755, 23.499], [0.73, 5.753, 23.554], [10.082, 7.503, 23.134], [3.317, 3.329, 17.293], [3.092, 7.723, 19.254], [3.579, 7.499, 21.543], [7.506, 2.253, 19.94], [1.955, 9.229, 19.917], [8.827, 4.002, 21.551], [7.417, 5.754, 22.036], [5.976, 9.256, 23.556], [4.813, 0.771, 19.724], [4.703, 9.003, 19.611], [0.321, 6.035, 17.681], [2.67, 5.799, 19.909], [3.863, 8.371, 14.278], [1.629, 5.131, 10.822], [4.621, 4.545, 16.67], [3.888, 3.858, 13.492], [5.007, 5.063, 18.421], [10.137, 6.013, 19.581], [1.997, 9.699, 12.072], [9.787, 2.267, 17.41], [2.718, 8.238, 12.828], [7.592, 9.171, 20.003], [0.059, 2.92, 15.976], [7.19, 8.624, 13.569], [10.081, 9.908, 17.047], [0.861, 0.577, 17.342], [0.244, 6.037, 14.061], [9.013, 9.298, 15.751], [5.524, 9.288, 14.126], [1.67, 7.276, 17.773]]}, "structure_after_r2SCAN": {"cell_angstrom": [10.5, 10.5, 29.0], "elements": "O O O Si O O Si O O Si Si Si O O Si Si O Si O Si O Si Si Si O O Si O Si O O O Si Si O O Si O O Si O O Si O O O O O O O O O O Si O Si Si O O Si O O O O O O O O Si O O O O Hf Hf O O O O O O O O Hf Hf O O Hf O O O Hf O O O O Hf Hf O O O O Hf O Hf O O O Hf O Hf Hf O O O O O Hf Hf Hf O O O Hf Hf O O Hf O Hf O O O Hf O Hf O O O O Hf O Hf O Ga O O O Ga Ga O O O Ga Ga O O O Al O Al O Ga O", "tags": "01101111001111000100001000001101110101111011110100001100111001111000101021211221222121121211111111222211122221221211122112212211122222112112221111111111111111111111", "positions_angstrom": [[9.99, 1.163, 5.64], [6.349, 1.441, 10.885], [9.489, 7.551, 14.402], [6.334, 0.602, 7.43], [9.903, 8.127, 9.617], [6.962, 6.161, 15.225], [6.697, 4.587, 15.0], [9.655, 9.721, 13.058], [8.33, 4.993, 8.133], [7.31, 4.896, 9.397], [10.384, 1.926, 9.615], [4.268, 8.754, 10.018], [7.864, 9.83, 11.161], [-0.009, 3.174, 10.634], [10.016, 8.405, 8.021], [2.273, 7.023, 7.25], [2.165, 5.665, 6.352], [8.908, 7.004, 10.328], [5.89, 4.426, 8.717], [10.462, 2.546, 6.43], [2.137, 4.033, 8.422], [7.879, 7.685, 6.207], [4.382, 5.971, 11.54], [8.198, 4.75, 6.516], [9.816, 9.944, 7.52], [5.176, 10.099, 6.878], [4.969, 8.501, 7.1], [7.59, 0.715, 6.412], [6.485, 4.226, 12.125], [7.43, 6.505, 9.826], [8.616, 7.689, 7.645], [5.154, 3.303, 12.297], [0.134, 4.669, 11.218], [8.338, 8.967, 12.418], [2.608, 6.528, 8.776], [7.424, 4.02, 10.791], [9.007, 10.452, 6.195], [3.514, 5.64, 12.82], [4.044, 5.064, 10.245], [7.544, 0.575, 10.206], [3.556, 1.222, 11.036], [3.49, 7.952, 6.656], [10.183, 9.066, 14.444], [8.778, 7.519, 11.848], [8.897, 1.368, 9.897], [5.174, 0.574, 13.167], [8.546, 9.016, 5.444], [7.309, 4.125, 13.56], [6.987, 0.029, 8.795], [0.841, 7.789, 7.3], [8.214, 6.169, 5.673], [1.482, 3.083, 6.069], [3.89, 7.546, 11.152], [5.037, 0.752, 11.576], [6.249, 7.796, 6.362], [5.566, 3.624, 7.318], [2.588, 5.119, 9.554], [5.94, 5.78, 11.93], [1.066, 0.892, 10.024], [2.477, 4.132, 6.837], [10.492, 2.224, 8.012], [5.067, 4.338, 14.879], [5.145, 9.695, 10.976], [2.942, 9.576, 9.58], [1.089, 9.271, 15.077], [5.664, 2.043, 7.63], [4.088, 3.887, 6.69], [4.992, 8.235, 8.689], [2.338, 0.162, 10.681], [6.736, 4.058, 6.269], [9.718, 5.617, 10.295], [9.41, 3.754, 6.086], [3.229, 0.951, 21.286], [1.088, 0.998, 18.869], [1.817, 6.207, 21.771], [2.358, 3.389, 14.217], [6.91, 7.919, 17.648], [8.438, 2.709, 23.251], [8.44, 9.705, 23.252], [8.564, 4.33, 18.192], [0.702, 0.958, 21.486], [5.953, 4.459, 21.486], [0.38, 9.708, 23.298], [6.542, 4.437, 18.711], [9.734, 0.957, 22.878], [2.892, 5.974, 15.719], [10.362, 4.96, 12.764], [1.818, 9.707, 21.771], [8.338, 1.256, 17.106], [8.439, 6.209, 23.253], [6.986, 3.825, 16.424], [10.101, 4.273, 19.458], [4.691, 3.203, 19.37], [6.113, 9.356, 15.738], [9.394, 9.835, 18.539], [1.51, 7.266, 13.593], [8.427, 7.8, 19.056], [8.008, 0.902, 19.106], [8.481, 7.952, 21.294], [3.188, 9.705, 23.244], [8.482, 0.953, 21.295], [0.379, 2.708, 23.299], [7.718, 7.911, 15.674], [7.119, 6.13, 19.632], [1.393, 3.988, 15.79], [5.954, 0.96, 21.486], [3.228, 4.455, 21.288], [0.7, 4.457, 21.483], [4.481, 7.957, 22.873], [0.857, 4.692, 17.936], [7.069, 9.709, 21.779], [1.816, 2.709, 21.771], [6.004, 0.777, 18.199], [5.627, 2.708, 23.299], [3.828, 8.44, 17.134], [9.805, 2.181, 19.136], [1.689, 2.951, 19.702], [4.481, 0.957, 22.871], [9.734, 4.457, 22.877], [2.505, 7.894, 15.618], [9.111, 7.324, 17.123], [0.703, 7.957, 21.485], [5.954, 7.959, 21.488], [3.054, 4.361, 18.985], [4.481, 4.457, 22.872], [5.628, 6.207, 23.3], [0.363, 5.73, 15.545], [5.578, 9.337, 17.738], [2.993, 1.148, 18.339], [7.068, 2.709, 21.778], [3.186, 2.706, 23.242], [3.188, 6.209, 23.243], [0.381, 6.206, 23.298], [9.733, 7.957, 22.877], [3.016, 3.651, 17.057], [2.8, 8.175, 18.984], [3.23, 7.953, 21.286], [7.145, 2.692, 19.695], [1.63, 9.658, 19.664], [8.478, 4.456, 21.295], [7.068, 6.208, 21.78], [5.628, 9.71, 23.299], [4.492, 1.178, 19.46], [4.379, 9.501, 19.376], [0.167, 6.4, 17.388], [2.458, 6.226, 19.6], [3.888, 8.54, 14.104], [1.638, 5.113, 10.829], [4.189, 4.921, 16.36], [3.832, 3.935, 13.415], [4.854, 5.367, 17.99], [9.923, 6.356, 19.362], [2.011, 9.76, 11.966], [8.786, 3.033, 16.858], [2.688, 8.271, 12.684], [7.191, 9.582, 19.708], [-0.311, 3.075, 15.732], [7.163, 8.738, 13.539], [9.636, 10.578, 16.928], [0.696, 0.785, 17.045], [0.112, 6.251, 13.886], [9.085, 9.625, 15.571], [5.483, 9.515, 14.012], [1.474, 7.712, 17.453]]}, "run_times": ["melt and quench of 2 cells with the learned potential PET-MAD, 64 runs (164 atoms): 2,758 to 4,999 s each on 4 vCPUs (AMD EPYC, Intel Xeon).", "r²SCAN relaxation, 128 runs (164 atoms): 114 to 558 s each on 16 vCPUs (AMD EPYC, Intel Xeon).", "HSE06 single point, 4 runs (164 atoms): 427 to 525 s each on 16 vCPUs (AMD EPYC)."]}